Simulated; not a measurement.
{"formula": "FeCrV2O8", "space_group": "C2/m", "property": "relaxed structure and formation energy", "method": {"name": "r²SCAN+U (U = 2.5 eV on Fe, 1 eV on Cr and 1 eV on V)", "program": "dft", "known_error": "On oxides and halides with a U in our tests, it missed measured formation enthalpies by 0.03 eV per atom and volumes by 1% on average. Its competing phases and elements may have used any of our builds. Put on one zero, their energies agreed within 0.13 meV per atom in nine of ten, but about one magnetic run in fifty ended in another state."}, "notes": ["A learned potential took the relaxation's first steps, and DFT finished it. No distortion of lower symmetry was looked for, except any that an order of spins or orbitals brings, so the crystal may be unstable against one.", "The hull is built from a list of measured and predicted phases of these elements, in the same method. Most of those were relaxed by a learned potential and then loosely by DFT, which in a few left the potential's cell as it was.", "The energies of the metals with a U, and of O₂, F₂ and Cl₂, each have a shift that is fitted to measured formation enthalpies.", "A label such as V1 counts that element's sites, in the structure's order.", "The formation energy is relative to Fe's fitted energy, Cr's fitted energy, V's fitted energy and O₂'s fitted energy.", "Our list of phases has no other structure of this formula, so none was compared.", "Its gap is called direct or indirect in the zone of the magnetic cell, which is twice as large as the crystal's primitive cell and folds its bands.", "In our tests on oxides, the gap in r²SCAN with a U missed measured ones by 0.5 eV on average, and was about as often too wide as too narrow.", "r²SCAN+U can choose the wrong magnetic order, or give one to a crystal that really has none."], "structure": {"cell": {"a": 9.835, "b": 8.968, "c": 6.816, "beta": 107.23}, "sites": [["Fe", "4g", 0, 0.1866, 0], ["Cr", "4i", 0.2029, 0, 0.3583], ["V", "4h", 0, 0.2523, 0.5], ["V", "4i", 0.2719, 0, 0.8994], ["O", "4i", 0.1415, 0, 0.0428], ["O", "4i", 0.2073, 0, 0.6411], ["O", "8j", 0.0455, 0.1516, 0.3024], ["O", "8j", 0.1364, 0.3429, 0.0251], ["O", "8j", 0.1446, 0.3537, 0.6084]], "relaxed_in": "r²SCAN+U (U = 2.5 eV on Fe, 1 eV on Cr and 1 eV on V)", "before_relaxation": {"source": "a calculated one from the Open Quantum Materials Database", "space_group": "C2/m", "cell": {"a": 9.877, "b": 8.906, "c": 6.86, "beta": 107.78}, "sites": [["Fe", "4g", 0, 0.1852, 0], ["Cr", "4i", 0.2026, 0, 0.357], ["V", "4h", 0, 0.2494, 0.5], ["V", "4i", 0.2709, 0, 0.8994], ["O", "4i", 0.1407, 0, 0.0425], ["O", "4i", 0.2027, 0, 0.6393], ["O", "8j", 0.0452, 0.1522, 0.2982], ["O", "8j", 0.1362, 0.3404, 0.0224], ["O", "8j", 0.1458, 0.3519, 0.6135]]}}, "values": {"formation_energy_eV_per_atom": -2.207, "energy_above_hull_meV_per_atom": 15, "band_gap_eV": 1.86, "gap_is_direct": true, "least_direct_gap_eV": 1.86, "density_g_per_cm3": 3.91, "volume_Å3_per_atom": 11.96, "magnetic_order": "antiferromagnetic", "kind_of_order_is_decided_in_this_method": true, "net_moment_μB_per_formula_unit": 0.0, "dimensions_of_bonding": 3, "is_polar": false, "nearest_neighbours_Å": {"V–O": 1.66, "Cr–O": 1.91, "Fe–O": 1.91}, "neighbours": {"Fe": "6 O (2 at 1.91, 2 at 2.00 and 2 at 2.14 Å) [FeO₆ octahedron, uneven bonds, angles 77 to 99°]", "Cr": "6 O at 1.91 to 2.05 Å [CrO₆ octahedron, angles 80 to 96°]", "V1 and V2": "4 O at 1.66 to 1.83 Å [VO₄ tetrahedron, angles 104 to 119°]", "O1": "1 V at 1.83 Å, 1 Cr at 2.05 Å and 2 Fe at 2.14 Å", "O2 and O5": "1 V at 1.66 to 1.69 Å and 1 Cr at 1.91 to 1.96 Å (V–O–Cr 160 to 161°)", "O3": "1 V at 1.79 Å, 1 Fe at 2.00 Å and 1 Cr at 2.01 Å", "O4": "1 V at 1.67 Å and 1 Fe at 1.91 Å (V–O–Fe 161°)"}, "shortest_distances_of_other_pairs_Å": {"Fe–Cr": 3.14, "Cr–V": 3.34, "Fe–Fe": 3.35, "Fe–V": 3.39, "V–V": 3.92}, "lowest_mixture_of_other_formulas": [{"formula": "Cr2V4O13", "space_group": "P2_1/c", "share_of_atoms": 0.792, "formation_energy_eV_per_atom": -2.358, "structure_is_from": "the Materials Project"}, {"formula": "Fe2O3", "space_group": "R-3c", "share_of_atoms": 0.208, "formation_energy_eV_per_atom": -1.703, "structure_is_from": "the Materials Project"}], "energy_above_that_mixture_meV_per_atom": 15}, "notes_on_the_results": {"notes": ["Through its 6 O, Fe shares edges with 1 Fe and 2 Cr, and corners with 6 V. Through its 6 O, Cr shares edges with 2 Fe, and corners with 6 V. Through its 4 O, V1 shares corners with 2 Fe and 4 Cr. Through its 4 O, V2 shares corners with 4 Fe and 2 Cr.", "Occupations of the d shells' natural orbitals, out of 1 for each spin, with U = 1 eV on Cr and 2.5 eV on Fe and 1 eV on V: Fe, majority 0.99 × 5 and minority 0.24 × 2, 0.10 × 2, 0.08; Cr, majority 0.96 × 3, 0.30, 0.29 and minority 0.23 × 2, 0.09 × 3; V1, majority 0.36, 0.35, 0.32 × 2, 0.30 and minority 0.34 × 2, 0.32, 0.29, 0.27; V2, majority 0.36 × 2, 0.31, 0.30, 0.29 and minority 0.35, 0.34, 0.31, 0.30 × 2."]}, "run_times": {"relaxation_and_ground_state": ["The learned potential PET-OMat, first guess at the structure, which DFT may not use (24 atoms): 14 s on 4 vCPUs (AMD EPYC).", "r²SCAN+U single point, 24 runs (spin-polarised): from 11 s (24 atoms, 45 k-points) to 50 s (48 atoms, 72 k-points) on 16 vCPUs, summing to 6.8 min.", "r²SCAN+U single point, 9 runs (24 atoms, light settings): from 11 s (24 k-points) to 35 s (24 k-points, spin-polarised) on 4 vCPUs (AMD EPYC), summing to 2.9 min.", "r²SCAN+U relaxation, 5 runs: from 18 s (24 atoms, 147 k-points, 2 steps) to 48 s (48 atoms, 24 k-points, spin-polarised, 5 steps) on 16 vCPUs, summing to 2.2 min.", "r²SCAN+U single point with band energies, 2 runs (48 atoms, 72 k-points, spin-polarised): 81 s (bands at 48 k-points) and 2.2 min (bands at 104 k-points) on 16 vCPUs (AMD EPYC).", "Together these used 3.6 vCPU-hours."]}}